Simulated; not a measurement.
{"compound": "B3N3H6", "formula": "H6B3N3", "g_per_mol": 80.5, "smiles": "B1NBNBN1", "crystal": "The start is a measured structure (Boese et al., 1994, Chemische Berichte 127 1887; COD 1535366). As it's used here, it's in P4_32_12 and is made of molecules, with 4 H6B3N3 in a primitive cell.", "method": "Plane-wave PAW DFT in VASP 6.6.1, at 520 eV, without spin–orbit coupling. rev-vdW-DF2 relaxed the crystal, with its cell and in its starting symmetry unless a mode at Γ proved clearly unstable, and the free molecule. r²SCAN-D4, r²SCAN+rVV10 and, in all but the dearest crystals, PBE0-D4 are single points on those structures. The compound is taken to stay this crystal and to evaporate whole: melting, other crystal forms, the loss of a ligand and decomposition weren't calculated, so a value doesn't show that it can be sublimed. Each molecule is in a cube that keeps it over 9 Å from its images, with a dipole correction. The crystal's k-mesh is 3×3×1 for its energies, in a primitive cell of 5.3×5.3×16.2 Å. PBE0's exact exchange is cut off at 7 Å in both phases. No larger or smaller molecule was tried in the vapour. Every method shares rev-vdW-DF2's harmonic vibrations. The crystal has no thermal expansion or disorder, which overstates the entropy of sublimation and the pressure. The gas is ideal, with one conformer and any mirror image. Above its melting point the real pressure is the liquid's, which is lower. The vibrations come from finite differences, of 0.015 Å in the gas and 0.015 Å in the crystal, in a cell of 192 atoms at one k-point, with Phonopy and no dipole–dipole correction. Imaginary modes count as real, and none as under 8 cm⁻¹.", "known_errors": ["In a check against measurements, rev-vdW-DF2 met our marks for enthalpies and temperatures, but missed our mark for changes between like compounds. They're mostly halides, carbonyls, cyclopentadienyls and β-diketonates, with no amide or alkoxide. Some vibrations, single points and gases' shapes were redone after its first scores.", "On 69 measured crystals the enthalpy's mean error was 13% in rev-vdW-DF2, 13% in r²SCAN-D4, 19% in r²SCAN+rVV10 and 11% in PBE0-D4, with biases of +8%, +3%, +17% and +3%. Part of that is the measurements', as two of one compound differ by 13% on average, in the 39 that have several. In rev-vdW-DF2 the change between 92 like pairs was off by 14 kJ/mol (81% of its mean size), with the right sign in 40 of the 53 changes of 10 kJ/mol or more.", "On 29, the kelvins at which a measured pressure is reached were off by 8%, 12%, 8% and 12%, in that order of methods, and the pressures by a mean 1.0, 1.6, 1.0 and 1.7 powers of ten. For the 16 metal-organics, hypothetical packings included, log10 of the calculated pressure over the measured one averaged +1.2, +1.9, +0.1 and +2.4, and 9 M(acac)3's entropies of sublimation were 12 to 20% too high, which r²SCAN+rVV10's high enthalpies offset.", "Hypothetical packings were off by 24% in 25 enthalpies and 15% in 6 temperatures, in rev-vdW-DF2. The worst temperature, ZrBr4's, was off by -44%.", "A second DFT program, our DFT code, repeated 44 early crystals' static energies on the same structures. It differed by a mean 1.5% in r²SCAN+rVV10, but was always lower in rev-vdW-DF2: by 4 to 7% for compounds with carbon, and by up to 18% for halides.", "In small crystals, 680 eV (six tested) or finer grids (five) moved the static energies by 0.6% at most. Another 3 Å on the least vacuum and the mesh's least repeat (eleven) moved them by up to 0.3%, or 2% in SbI3. A larger cell for the vibrations moved six crystals' entropies by up to 1.6%, and their lowest optical modes by up to 7%, but in 39 whose first cell had forces of over 0.04 eV/Å it moved the entropy by up to 6%, and in 17 of those a low mode by 10 to 58%. ", "For a random 30 early molecules of over 35 atoms, a longer search of the gas's shapes, from another seed, gained at most 0.6 kJ/mol (0.3% of the static energy). "], "spin": {"net_unpaired_electrons": "0", "about": "No other spin of the crystal's own molecule was calculated."}, "sublimation": [{"change": "B3N3H6, crystal → B3N3H6, gas", "static_energy_kJ_per_mol": {"rev-vdW-DF2": 54.3, "r²SCAN-D4": 52.1, "r²SCAN+rVV10": 57.6, "PBE0-D4": 49.2, "range": "8.4 kJ/mol, 16% of their mean size"}, "enthalpy_at_298_K_kJ_per_mol": {"rev-vdW-DF2": 49.7, "r²SCAN-D4": 47.4, "r²SCAN+rVV10": 53.0, "PBE0-D4": 44.5, "range": "8.5 kJ/mol, 17% of their mean size"}, "entropy_at_298_K_and_1_bar_J_per_mol_K": 158, "zero_point_change_kJ_per_mol": -2.9}], "vapour_pressure_over_the_crystal": {"°C": [-100, -50, 0, 25], "log10_Pa": {"r²SCAN-D4": [-1.2, 2.1, 4.2, 4.9], "r²SCAN+rVV10": [-2.8, 0.8, 3.1, 4.0], "PBE0-D4": [-0.3, 2.8, 4.7, 5.5]}, "K_at_which_it_is_133_Pa_(1_Torr)": {"rev-vdW-DF2": 233, "r²SCAN-D4": 223, "r²SCAN+rVV10": 249, "PBE0-D4": 210, "range": "39 K, 17% of their mean size"}}, "parts_of_the_first_static_energy_kJ_per_mol": {"parting_the_rigid_molecules_in_rev-vdW-DF2": 54.7, "their_relaxing_in_the_gas_in_rev-vdW-DF2": -0.4, "the_D4_term_of_r²SCAN-D4": 27.4, "the_D4_term_of_PBE0-D4": 48.4}, "in_rev-vdW-DF2": {"mean_bonds_Å": {"measured": {"B–N": 1.429}, "relaxed_crystal": {"B–N": 1.433}, "gas": {"B–N": 1.432}}, "crystal": {"density_g_per_cm3": 1.18, "short_contacts_between_molecules_Å": {"B···B": 3.45, "B···H": 2.87, "N···H": 2.7}, "lowest_optical_modes_at_Γ_cm-1": "44 46 49 50 56 56 69 69 72 92 96 96", "space_group": "P4_32_12", "hall_symbol": "P 4nw 2abw", "cell_Å_and_degrees": [5.289, 5.289, 16.204, 90.0, 90.0, 90.0], "fractional_sites": "N 0.1549 0.3629 0.0582; N 0.5419 0.5419 0.0000; B 0.3414 0.5598 0.0591; B 0.1588 0.1588 0.0000; H 0.3308 0.7309 0.1077; H 0.9980 0.9980 0.0000; H 0.0080 0.3724 0.0989; H 0.6781 0.6781 0.0000"}, "gas": {"B3N3H6": {"search": "The learned potential OrbMol-v2 relaxed 8 shaken starts, with any groups turned, and no other isomer tried. DFT relaxed the shape that it has in the crystal's start, and the potential's lowest. They ended within 0.3 kJ/mol.", "dipole_D": 0.0, "symmetry_within_0.3_Å": {"symmetry_number": 6}, "lowest_modes_cm-1": "280 280 401 512 512 706 706 713 841 886 886 899", "structure_Å": "N 0.035 0.937 -1.051; N 0.897 0.118 1.079; N -0.933 -1.055 -0.028; B 0.963 1.090 0.029; B -0.927 -0.122 -1.115; B -0.037 -0.968 1.086; H 1.759 1.989 0.053; H -1.692 -0.223 -2.035; H -0.067 -1.767 1.982; H 0.061 1.612 -1.809; H 1.544 0.203 1.857; H -1.605 -1.815 -0.048"}}}, "run_times": ["r²SCAN single point on a molecule, to choose its spin, in VASP (12 atoms): 42 s on 16 vCPUs (AMD EPYC).", "rev-vdW-DF2 relaxation of a crystal and its cell in VASP (48 atoms): 124 s on 16 vCPUs (AMD EPYC).", "rev-vdW-DF2 force constants of a crystal by finite differences in VASP (192 atoms): 3,302 s on 16 vCPUs (AMD EPYC).", "phonons and free energies from the force constants, in Phonopy (48 atoms): 3 s on 4 vCPUs (AMD EPYC).", "single points on a crystal, up to r²SCAN+rVV10, in VASP (48 atoms): 124 s on 16 vCPUs (AMD EPYC).", "single points on a crystal, up to PBE0, in VASP (48 atoms): 408 s on 16 vCPUs (AMD EPYC).", "rev-vdW-DF2 single point on a molecule in its crystal's shape, in VASP (12 atoms): 57 s on 16 vCPUs (AMD EPYC).", "a search of a molecule's shapes, with the learned potential OrbMol-v2 (12 atoms): 12 s on 8 vCPUs (AMD EPYC).", "rev-vdW-DF2 relaxation of a molecule in VASP, 2 runs (12 atoms): 97 to 143 s each on 16 vCPUs (AMD EPYC, Intel Xeon).", "rev-vdW-DF2 force constants of a molecule by finite differences in VASP (12 atoms): 460 s on 16 vCPUs (AMD EPYC).", "single points on a molecule, up to r²SCAN+rVV10, in VASP (12 atoms): 133 s on 16 vCPUs (AMD EPYC).", "single points on a molecule, up to PBE0, in VASP (12 atoms): 70 s on 16 vCPUs (AMD EPYC)."]}